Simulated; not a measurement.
{"formula": "WPt12Zn3", "space_group": "P4/mmm", "property": "electric field gradients and quadrupole couplings", "method": {"name": "r²SCAN", "program": "dft", "known_error": "These runs use's own PAW data, which differ from the ground state's."}, "notes": ["The gradients are for atoms at rest. Vzz is the tensor's principal value of largest size. A coupling is the size of eQVzz/h, for the isotope's tabulated quadrupole moment Q (Stone, IAEA, INDC(NDS)-0833, 2021). A site's number counts its element's sites in the structure's order.", "Spin–orbit coupling is left out, which can move the gradients at and beside W and Pt. In our tests it moved some heavy elements' by next to nothing, and Bi's in Bi₂Se₃ by over half."], "caution": "Some of these results are doubtful; see the notes after them.", "values": {"sites": {"W": {"Vzz_1e21_V_per_m2": 3.3, "asymmetry": 0.0}, "Pt1": {"Vzz_1e21_V_per_m2": -5.46, "asymmetry": 0.0, "Vzz_axis": "along c"}, "Pt2": {"Vzz_1e21_V_per_m2": -7.85, "asymmetry": 0.0, "Vzz_axis": "along c"}, "Pt3": {"Vzz_1e21_V_per_m2": -7.17, "asymmetry": 0.0, "Vzz_axis": "along c"}, "Pt4": {"Vzz_1e21_V_per_m2": -8.41, "asymmetry": 0.02, "Vzz_axis": "at right angles to c"}, "Pt5": {"Vzz_1e21_V_per_m2": -7.76, "asymmetry": 0.19, "Vzz_axis": "at right angles to c"}, "Zn1": {"Vzz_1e21_V_per_m2": -0.14, "asymmetry": 0.0, "isotope": "67Zn", "quadrupole_coupling_size_MHz": 0.416, "highest_NQR_line_MHz": 0.125}, "Zn2": {"Vzz_1e21_V_per_m2": 0.58, "asymmetry": 0.0, "isotope": "67Zn", "quadrupole_coupling_size_MHz": 1.7, "highest_NQR_line_MHz": 0.511}}}, "structure": {"cell": {"a": 3.911, "c": 15.595}, "sites": [["W", "1a", 0, 0, 0], ["Pt", "1c", 0.5, 0.5, 0], ["Pt", "1d", 0.5, 0.5, 0.5], ["Pt", "2h", 0.5, 0.5, 0.2496], ["Pt", "4i", 0, 0.5, 0.123], ["Pt", "4i", 0, 0.5, 0.3759], ["Zn", "1b", 0, 0, 0.5], ["Zn", "2g", 0, 0, 0.2557]], "relaxed_in": "r²SCAN", "starting_structure": "a calculated one from the Alexandria database"}, "ground_state": {"method": "r²SCAN", "program": "dft", "energy_above_hull_meV_per_atom": 3, "magnetic_order": "none"}, "notes_on_the_results": {"notes": ["By Löwdin's projections in the DFT code, Pt2's d orbitals hold 9.02 electrons, and dxy + dx²−y² − (dxz + dyz)/2 − dz² is +0.14, with z along the axis of Vzz; Pt4's d orbitals hold 8.96 electrons, and dxy + dx²−y² − (dxz + dyz)/2 − dz² is 0.00, with z along the axis of Vzz; Pt5's d orbitals hold 9.06 electrons, and dxy + dx²−y² − (dxz + dyz)/2 − dz² is +0.12, with z along the axis of Vzz. These counts move charge from anions to cations, so they compare only between sites with like neighbours, and to about 0.03 electron. A positive imbalance makes Vzz more positive, but uneven p orbitals, which aren't counted, often outweigh it.", "The gradient at Pt1, Pt2, Pt3, Pt4 and Pt5 is what is left of large parts that cancel.", "At W, Zn1 and Zn2, a coarser mesh of k-points may change the gradient by up to a quarter, or by 0.04 × 10²¹ V/m² where it is small.", "We haven't compared a gradient at W, Pt1, Pt2, Pt3, Pt4 and Pt5 with measurement, so the known error doesn't cover it."]}, "run_times": {"this_property": ["r²SCAN single point with electric field gradients (16 atoms, 768 k-points): 1.8 min on 4 vCPUs (Intel Xeon).", "r²SCAN single point with electric field gradients on a coarser k-mesh as a check (16 atoms, 392 k-points): 41 s on 4 vCPUs (Intel Xeon).", "r²SCAN single point (16 atoms, 864 k-points): 43 s on 16 vCPUs (Intel Xeon).", "Together these used 21 vCPU-minutes."]}}